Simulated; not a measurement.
{"formula": "MgHgCd2S4", "space_group": "I-42m", "property": "quasiparticle band gap", "method": {"name": "G₀W₀ from r²SCAN, without phonons or spin–orbit coupling, but for the values that name the coupling", "program": "dft", "known_error": "In our tests on 16 semiconductors with heavy atoms, none an oxide, G₀W₀ from r²SCAN missed the measured band gap by 0.2 eV on average without spin–orbit coupling, and by 0.13 with it."}, "notes": ["For the gap with spin–orbit coupling, each band edge is moved as the coupling moves it in r²SCAN.", "The DFT code gives the quasiparticle levels, and our own scripts extrapolate them in plane waves and k-points and interpolate them onto a denser mesh of k-points."], "values": {"band_gap_eV": 2.49, "gap_type": "direct", "valence_top_at": "Γ", "conduction_bottom_at": "Γ", "least_direct_gap_eV": 2.49, "numerical_error_eV": 0.06, "quasiparticle_weight_at_valence_top": 0.77, "quasiparticle_weight_at_conduction_bottom": 0.8, "gap_between_the_same_states_in_r²SCAN_eV": 1.65, "gap_between_the_same_states_with_bare_exchange_eV": 7.8, "band_gap_with_spin_orbit_eV": 2.48, "least_direct_gap_with_spin_orbit_eV": 2.48}, "structure": {"cell": {"a": 5.8, "c": 11.644}, "sites": [["Mg", "2a", 0, 0, 0], ["Hg", "2b", 0, 0, 0.5], ["Cd", "4d", 0, 0.5, 0.25], ["S", "8i", 0.2409, 0.2409, 0.1227]], "relaxed_in": "r²SCAN+rVV10", "starting_structure": "a calculated one from the Alexandria database"}, "ground_state": {"method": "r²SCAN+rVV10", "program": "dft", "energy_above_hull_meV_per_atom": 29, "band_gap_eV": 1.6, "band_gap_with_spin_orbit_eV": 1.59, "magnetic_order": "none"}, "notes_on_the_results": {"notes": ["G₀W₀ starts from r²SCAN without rVV10, whose gap on this structure is 1.65 eV.", "On 64 k-points, with the screening and the empty bands cut off at 100 eV, G₀W₀'s gap is an unconverged 2.32 eV. Extrapolating the mesh, from 32 and 64 points, changes that by +0.01 eV. Extrapolating the basis, by runs with harder PAW files and cutoffs of up to 260 eV on a coarser mesh, and by a remainder that is fitted to higher cutoffs in small cells, changes it by +0.16 eV. The numerical error is about ±0.06 eV, mostly from the basis.", "Spin–orbit coupling changes r²SCAN's gap by under 0.02 eV."]}, "run_times": {"this_property": ["G₀W₀@r²SCAN quasiparticle energies with their ground state, 6 runs (8 atoms): from 13 s (4 k-points, 492 bands, 100 eV screening cutoff) to 63 s (4 k-points, 1,911 bands, 260 eV screening cutoff) on 4 vCPUs (AMD EPYC), summing to 3.1 min.", "G₀W₀@r²SCAN quasiparticle energies with their ground state (8 atoms, 4×4×4 k-mesh, 492 bands, 100 eV screening cutoff): 20 s on 16 vCPUs (Intel Xeon).", "r²SCAN+rVV10 single point with band energies, 2 runs (8 atoms, 75 k-points): 7 s (bands at 4 k-points) and 9 s (bands at 6 k-points) on 4 vCPUs (Intel Xeon 6975P-C).", "r²SCAN single point, 2 runs (8 atoms): 6 s (75 k-points) and 14 s (200 k-points) on 4 vCPUs (Intel Xeon 6975P-C).", "r²SCAN single point with band energies, 2 runs (8 atoms, 75 k-points): 8 s (bands at 3 k-points) and 12 s (bands at 49 k-points) on 4 vCPUs.", "r²SCAN+SOC single point with band energies (8 atoms, 75 k-points, with a search for the band edges over many further k-points): 39 s on 4 vCPUs (Intel Xeon Platinum 8488C).", "Together these used 24 vCPU-minutes."]}}